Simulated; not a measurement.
{"formula": "Ba2(HF)3(AsF6)(BF4)2F", "space_group": "P6_3/mmc", "property": "electric field gradients and quadrupole couplings", "method": {"name": "r²SCAN", "program": "dft", "known_error": "In our tests on 74 crystals, 83 quadrupole couplings of various elements lay typically 10% from the measured ones, and within 25% four times in five, though small ones can be far off."}, "notes": ["The gradients are for atoms at rest. Vzz is the tensor's principal value of largest size. A coupling is the size of eQVzz/h, for the isotope's tabulated quadrupole moment Q (Stone, IAEA, INDC(NDS)-0833, 2021). A site's number counts its element's sites in the structure's order.", "Our tests had no ²H.", "The remaining notes are on the crystal's structure and ground state.", "The gap of a halide in r²SCAN is typically 25 to 35% too narrow, by our tests."], "structure": {"cell": {"a": 6.92, "c": 17.444}, "sites": [["Ba", "4f", "1/3", "2/3", 0.1236], ["B", "4f", "1/3", "2/3", 0.6105], ["As", "2a", 0, 0, 0], ["H", "6h", 0.1124, 0.2248, 0.25], ["F", "2b", 0, 0, 0.25], ["F", "4f", "1/3", "2/3", 0.5296], ["F", "6h", 0.1959, 0.3918, 0.25], ["F", "12k", 0.1182, 0.2364, 0.0577], ["F", "12k", 0.4435, 0.887, 0.6367]], "relaxed_in": "r²SCAN", "starting_structure": "a calculated one from the Materials Project"}, "values": {"sites": {"Ba": {"Vzz_1e21_V_per_m2": -1.37, "asymmetry": 0.0, "isotope": "137Ba", "quadrupole_coupling_size_MHz": 7.84, "highest_NQR_line_MHz": 3.92}, "B": {"Vzz_1e21_V_per_m2": 0.129, "asymmetry": 0.0, "isotope": "11B", "quadrupole_coupling_size_MHz": 0.126, "highest_NQR_line_MHz": 0.063}, "As": {"Vzz_1e21_V_per_m2": 0.073, "asymmetry": 0.0, "Vzz_axis": "along c", "isotope": "75As", "quadrupole_coupling_size_MHz": 0.551, "highest_NQR_line_MHz": 0.275}, "H": {"Vzz_1e21_V_per_m2": 2.03, "asymmetry": 0.01, "isotope": "2H", "quadrupole_coupling_size_MHz": 0.141, "highest_NQR_line_MHz": 0.106}, "F1": {"Vzz_1e21_V_per_m2": -9.25, "asymmetry": 0.0}, "F2": {"Vzz_1e21_V_per_m2": 15.2, "asymmetry": 0.0}, "F3": {"Vzz_1e21_V_per_m2": 17.2, "asymmetry": 0.22}, "F4": {"Vzz_1e21_V_per_m2": 20.4, "asymmetry": 0.01}, "F5": {"Vzz_1e21_V_per_m2": 15.3, "asymmetry": 0.03}}}, "ground_state": {"method": "r²SCAN", "program": "dft", "energy_above_hull_meV_per_atom": 0, "magnetic_order": "none"}, "notes_on_the_results": {"notes": ["By Löwdin's projections, As's p orbital along the axis of Vzz holds 0.56 electrons, and the two across it 0.56 each on average. These counts move charge from anions to cations, so they compare only between sites with like neighbours, and to about 0.03 electron. In our tests an imbalance of under 0.2 electron followed the gradient poorly."]}, "run_times": {"this_property": ["r²SCAN single point with electric field gradients (52 atoms, 108 k-points): 17 s on 16 vCPUs (AMD EPYC).", "r²SCAN single point (52 atoms, 108 k-points): 23 s on 16 vCPUs (AMD EPYC).", "Together these used 11 vCPU-minutes."]}}